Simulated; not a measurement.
{"formula": "MnCrVSe4", "space_group": "Cm", "property": "relaxed structure and formation energy", "method": {"name": "r²SCAN", "program": "dft", "known_error": "On magnetic metals in our tests, it missed measured formation enthalpies by 0.08 eV per atom and volumes by 2% on average. Its competing phases and elements may have used one too. Put on one zero, their energies agreed within 0.13 meV per atom in nine of ten, but about one magnetic run in fifty ended in another state."}, "notes": ["The hull is built from a list of measured and predicted phases of these elements, in the same method. Most of those were relaxed by a learned potential and then loosely by DFT, which in a few left the potential's cell as it was.", "In our tests the cohesive energies of 22 transition metals missed by 0.4 eV per atom on average, and a compound carries its elements' errors in proportion.", "The states at the Fermi level are averaged over about 0.1 eV.", "A label such as Se1 counts that element's sites, in the structure's order.", "Our list of phases has no other structure of this formula, so none was compared.", "Without a U, r²SCAN can turn an insulating sulfide or selenide with moments into a metal, as r²SCAN did GaV₄S₈ in our tests, though most such metals had no gap in HSE06 either.", "r²SCAN can give a metal moments that are too large, or that the real one lacks, and can choose the wrong order."], "caution": "Some of these results are doubtful; see the notes after them.", "values": {"formation_energy_eV_per_atom": -0.882, "energy_above_hull_meV_per_atom": 61, "cohesive_energy_eV_per_atom": 3.95, "band_gap_eV": 0.0, "states_at_fermi_level_per_eV_per_atom": 0.34, "unenhanced_sommerfeld_coefficient_mJ_per_K2_per_mol_of_atoms": 0.81, "density_g_per_cm3": 5.55, "volume_Å3_per_atom": 20.26, "magnetic_order": "ferromagnetic", "kind_of_order_is_decided_in_this_method": true, "net_moment_μB_per_formula_unit": 10.0, "dimensions_of_bonding": 3, "is_polar": true, "nearest_neighbours_Å": {"V–Se": 2.48, "Cr–Se": 2.53, "Mn–Se": 2.54}, "neighbours": {"Mn": "6 Se at 2.54 to 2.73 Å [MnSe₆ octahedron, angles 82 to 99°]", "Cr": "6 Se (1 at 2.53, 4 at 2.60 and 1 at 2.61 Å) [CrSe₆ octahedron]", "V": "6 Se at 2.48 to 2.75 Å [VSe₆ octahedron, uneven bonds, angles 82 to 98°]", "Se1": "2 V at 2.48 Å, 1 Cr at 2.61 Å and 1 Mn at 2.64 Å", "Se2": "1 Cr at 2.53 Å, 2 Mn at 2.54 Å and 1 V at 2.57 Å", "Se3": "2 Cr at 2.60 Å, 1 V at 2.62 Å and 2 Mn at 2.73 Å", "Se4": "2 Cr at 2.60 Å, 1 Mn at 2.63 Å and 2 V at 2.75 Å"}, "shortest_distances_of_other_pairs_Å": {"Mn–Cr": 3.18, "Cr–V": 3.23, "Mn–V": 3.48, "Mn–Mn": 3.7, "Cr–Cr": 3.7, "V–V": 3.7}, "lowest_mixture_of_other_formulas": [{"formula": "MnCr2Se4", "space_group": "Fd-3m", "share_of_atoms": 0.5, "formation_energy_eV_per_atom": -0.9, "structure_is_by_analogy": true}, {"formula": "V5Se8", "space_group": "C2/m", "share_of_atoms": 0.232, "formation_energy_eV_per_atom": -0.98, "structure_is_from": "the Materials Project"}, {"formula": "MnSe", "space_group": "F-43m", "share_of_atoms": 0.143, "formation_energy_eV_per_atom": -0.94, "structure_is_from": "the Materials Project"}, {"formula": "V3Se4", "space_group": "C2/m", "share_of_atoms": 0.125, "formation_energy_eV_per_atom": -1.047, "structure_is_from": "the Materials Project"}], "energy_above_that_mixture_meV_per_atom": 61}, "structure": {"cell": {"a": 13.239, "b": 3.697, "c": 6.495, "beta": 116.86}, "sites": [["Mn", "2a", 0, 0, 0], ["Cr", "2a", 0.2678, 0, 0.2913], ["V", "2a", 0.5401, 0, 0.588], ["Se", "2a", 0.1522, 0, 0.8429], ["Se", "2a", 0.3859, 0, 0.7244], ["Se", "2a", 0.6349, 0, 0.3112], ["Se", "2a", 0.9021, 0, 0.274]], "relaxed_in": "r²SCAN", "before_relaxation": {"source": "a calculated one from the Open Quantum Materials Database", "space_group": "Cm", "cell": {"a": 13.148, "b": 3.531, "c": 6.244, "beta": 116.51}, "sites": [["Mn", "2a", 0, 0, 0], ["Cr", "2a", 0.2601, 0, 0.3238], ["V", "2a", 0.5121, 0, 0.6237], ["Se", "2a", 0.1476, 0, 0.8659], ["Se", "2a", 0.3652, 0, 0.7676], ["Se", "2a", 0.6195, 0, 0.3348], ["Se", "2a", 0.8948, 0, 0.2949]]}}, "notes_on_the_results": {"notes": ["DFT reaches this structure both by itself and after a learned potential has taken the relaxation's first steps. No distortion of lower symmetry was looked for, except any that an order of spins or orbitals brings, so the crystal may be unstable against one.", "The crystal's relaxation moved far from the starting structure.", "Through its 6 Se, Mn shares a face with 1 Cr, edges with 2 Mn and 4 V, and corners with 6 Cr. Through its 6 Se, Cr shares faces with 1 Mn and 1 V, edges with 2 Cr, and corners with 6 Mn and 6 V. Through its 6 Se, V shares a face with 1 Cr, edges with 4 Mn and 2 V, and corners with 6 Cr.", "The formation energy is relative to antiferromagnetic δ-Mn (lower in r²SCAN than its usual form), antiferromagnetic bcc Cr, bcc V and trigonal Se.", "The MnSe in the mixture lies 40 meV per atom below its usual form, which is in space group Fm-3m (COD 1541251)."]}, "run_times": {"relaxation_and_ground_state": ["The learned potential PET-OMat, first guess at the structure, which DFT may not use (7 atoms): 13 s on 4 vCPUs (AMD EPYC).", "r²SCAN single point, 2 runs (7 atoms, 64 k-points, spin-polarised): 20 s each on 4 vCPUs (AMD EPYC).", "r²SCAN single point, 37 runs (spin-polarised): from 14 s (7 atoms, 324 k-points, light settings) to 2.1 min (28 atoms, 162 k-points) on 16 vCPUs (AMD EPYC), summing to 24 min.", "r²SCAN relaxation, 8 runs (spin-polarised): from 23 s (7 atoms, 135 k-points, 6 steps) to 2.8 min (28 atoms, 84 k-points, 6 steps) on 16 vCPUs (AMD EPYC), summing to 10 min.", "r²SCAN single point with band energies, 2 runs (7 atoms, 768 k-points, spin-polarised): 29 s (bands at 10 k-points) and 65 s (bands at 433 k-points) on 16 vCPUs (AMD EPYC).", "Together these used 9.6 vCPU-hours."]}}